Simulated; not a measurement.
{"formula": "CoPdAs6", "space_group": "C2/m", "property": "plasma frequency and Fermi velocity", "method": {"name": "r²SCAN", "program": "The DFT code and BoltzTraP2 26.3.1", "known_error": "In our tests on 28 metals, its plasma frequencies missed the measured ones by 13% in the median and were mostly too high, most of all in the magnets Fe and FeSn, at 1.7 and 2.6 times the measured."}, "notes": ["BoltzTraP2 interpolated the bands from 518 irreducible k-points. The sums over the Fermi surface are at 300 K, without spin–orbit coupling. The plasma frequency is Drude's, unscreened. All electrons are taken to have one mean free path λ, which isn't calculated. Correlations that make electrons heavier are left out.", "These are the figures of the magnetic order that is given, and can change much with that order.", "The remaining notes are on the crystal's structure and ground state.", "r²SCAN puts the magnetic metals Cr, Fe and Co too low in energy beside many of their compounds, so one that has been made can seem unstable, most of all where that element is among its competing phases."], "caution": "The crystal's structure or ground state is in some doubt; see the notes after the results.", "values": {"plasma_frequency_eV": 2.37, "rms_fermi_velocity_1e5_m_per_s": 3.27, "resistivity_times_mean_free_path_1e-16_ohm_m2": 31.3, "lowest_plasma_frequency_eV": 2.25, "highest_plasma_frequency_eV": 2.51, "resistivity_times_mean_free_path_along_best_axis_1e-16_ohm_m2": 27.9, "resistivity_times_mean_free_path_along_worst_axis_1e-16_ohm_m2": 33.9, "spin_polarisation_of_current_percent": 22}, "structure": {"cell": {"a": 11.855, "b": 8.42, "c": 8.451, "beta": 134.5}, "sites": [["Co", "4e", 0.25, 0.25, 0], ["Pd", "4f", 0.25, 0.25, 0.5], ["As", "4i", 0.1436, 0, 0.2861], ["As", "4i", 0.1509, 0, 0.9902], ["As", "8j", 0.0119, 0.3484, 0.6592], ["As", "8j", 0.1513, 0.3525, 0.1408]], "relaxed_in": "r²SCAN", "starting_structure": "a calculated one from the Alexandria database"}, "ground_state": {"method": "r²SCAN", "program": "dft", "energy_above_hull_meV_per_atom": 49, "magnetic_order": "ferromagnetic", "kind_of_order_is_decided_in_this_method": false}, "notes_on_the_results": {"notes": ["The plasma frequency is 2.51 eV at 6° from the normal to the ab plane, 2.34 at 6° from a and 2.25 along b, with a root mean square of 2.37.", "The resistivity times λ is 27.9 × 10⁻¹⁶ Ω m² at 7° from the normal to the ab plane, 32.9 at 7° from a and 33.9 along b, with a harmonic mean of 31.3.", "The mean plasma frequency is 1.85 eV for the majority spin and 1.48 eV for the minority spin, which add in squares. In these sums the two spins have 0.17 and 0.21 states per eV and atom, with root-mean-square velocities of 3.84 and 2.73 × 10⁵ m/s. With one relaxation time, the current's spin polarisation is 22%, in favour of the majority spin.", "The remaining notes are on the crystal's structure and ground state.", "The magnetic order is undecided, since the lowest states are too close to rank with confidence. DFT often gives a metal weak moments that the real one lacks, so this one's may not be real."]}, "run_times": {"this_property": ["r²SCAN single point with band energies, 5 runs (16 atoms, 288 k-points, spin-polarised): from 47 s (bands at 78 k-points) to 4.3 min (bands at 320 k-points) on 16 vCPUs, summing to 9.8 min.", "BoltzTraP2, band interpolation and Boltzmann transport, 3 runs (16 atoms, 13 bands): from 4 s (205 irreducible k-points) to 5 s (518 irreducible k-points) on 4 vCPUs (AMD EPYC), summing to 14 s.", "Together these used 2.6 vCPU-hours."]}}